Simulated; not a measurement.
{"formula": "BiAuSe2", "space_group": "R-3m", "property": "band gap under pressure", "method": {"name": "r²SCAN+rVV10, from cells of slightly less and more volume with the shape and atoms relaxed, at 0 K", "program": "dft", "known_error": "In our tests of r²SCAN on nine mostly stiff crystals without moments, the gap's dE/d ln V was on average 1.0 eV from the measured one and its dE/dP 7 meV per GPa, though a soft crystal's error per GPa can be many times that."}, "notes": ["The remaining notes are on the crystal's structure and ground state.", "Without spin–orbit coupling, the gap in r²SCAN+rVV10 of a compound of Pb, Bi or Po can be far wider than the real one, as it is in PbTe and Bi₂Te₃.", "With spin–orbit coupling a gap in r²SCAN+rVV10 is usually too narrow, so it needn't be nearer the real one than the gap without."], "caution": "Some of these results are doubtful; see the notes after them.", "values": {"gap_slope_with_pressure_meV_per_GPa": 143, "gap_slope_with_log_volume_eV": -5.0, "least_direct_gap_slope_with_log_volume_eV": -3.78, "hydrostatic_bulk_modulus_GPa": 34.9}, "structure": {"cell": {"a": 4.313, "c": 23.559}, "sites": [["Bi", "3a", 0, 0, 0], ["Au", "3b", 0, 0, 0.5], ["Se", "6c", 0, 0, 0.3988]], "relaxed_in": "r²SCAN+rVV10", "starting_structure": "a calculated one from the Alexandria database"}, "ground_state": {"method": "r²SCAN+rVV10", "program": "dft", "energy_above_hull_meV_per_atom": 152, "band_gap_eV": 0.9, "band_gap_with_spin_orbit_eV": 0.35, "magnetic_order": "none"}, "notes_on_the_results": {"notes": ["With 2% less and more volume (steps of 0.02 in ln V), and the shape and atoms relaxed, the pressure changes by +0.71 and −0.69 GPa, which is a bulk modulus of 34.9 GPa. Each 1% of volume changes a by 0.59% and c by −0.18%.", "The r²SCAN+rVV10 gap changes by +105 meV when squeezed and by −95 meV when stretched, so dE/d ln V is −5.00 eV and dE/dP is 143.1 meV per GPa.", "The least direct gap changes by +78 meV when squeezed and by −74 meV when stretched, so its dE/d ln V is −3.78 eV and its dE/dP is 108.3 meV per GPa.", "Its elastic constants didn't settle whether the structure is mechanically stable, and these results are for it with its symmetry kept.", "Spin–orbit coupling more than halves the gap in r²SCAN+rVV10, so these values, which leave it out, may be far off."]}, "run_times": {"this_property": ["r²SCAN+rVV10 relaxation in a fixed cell, 7 runs (4 atoms, 392 k-points): from 10 s (1 step) to 16 s (3 steps) on 4 vCPUs (AMD EPYC), summing to 97 s.", "r²SCAN+rVV10 single point with band energies, 3 runs (4 atoms, bands at 41 k-points): from 7 s (81 k-points) to 9 s (196 k-points) on 4 vCPUs (AMD EPYC), summing to 25 s.", "Together these used 8.1 vCPU-minutes."]}}